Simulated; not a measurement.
{"formula": "ZrB2", "space_group": "P6/mmm", "property": "the elastic constants, and the bulk, shear and Young's moduli, in a hybrid", "method": {"name": "small strains in a hybrid, starting from the crystal as relaxed in PBE0", "program": "dft", "run_in": "PBE0", "as_run": ["The DFT code strained the relaxed crystal in PBE0. Its stresses are corrected for a coarse k-mesh by runs of r²SCAN. r²SCAN has next to no gap there, so that correction is rough. With unscreened exchange a metal's shear constants may be further off."], "in_general": "The crystal is strained slightly along each independent direction, in the hybrid that relaxed it and its own magnetic order. Each cell's atoms are relaxed on a coarse k-mesh, and r²SCAN's change of stress on a fine one corrects for that, except in a magnetic or correlated insulator, or where a strain nearly closes r²SCAN's gap. The moduli are Hill's means at 0 K. The DFT code relaxes the crystal and each strained cell's atoms, and gives the stresses. Our own scripts combine them and fit the constants.", "caveats": ["Those differ slightly, which adds to the error of any difference between the runs, and can by itself fail a check."]}, "caution": "Some of these results are doubtful; see the notes after them.", "structure": {"cell": {"a": 3.159, "c": 3.522}, "sites": [["Zr", "1a", 0, 0, 0], ["B", "2d", "1/3", "2/3", 0.5]], "relaxed_in": "PBE0", "starting_structure": "a measured one from the Crystallography Open Database"}, "values": {"bulk_modulus_in_GPa": 254, "shear_modulus_in_GPa": 258, "Young's_modulus_in_GPa": 579}, "notes_on_the_results": {"notes": ["The DFT code strained the relaxed crystal in PBE0. Its stresses are corrected for a coarse k-mesh by runs of r²SCAN. r²SCAN has next to no gap there, so that correction is rough. With unscreened exchange a metal's shear constants may be further off.", "Elastic constants in GPa (atoms relaxed under strains of about 2%, x along a and y in the plane of a and b): C₁₁ = 617, C₁₂ = 51.8, C₁₃ = 120, C₃₃ = 475, C₄₄ = 277.", "A polycrystal, by Hill's mean: bulk modulus 254 GPa, shear modulus 258 GPa, Young's modulus 579 GPa, Poisson's ratio 0.12.", "With 1,210 k-points on the coarse mesh in place of 900, the bulk and shear moduli are 254 and 255 GPa, and single strains' stiffnesses move by up to 2%.", "Held at the hybrid's lattice and not its own, and with its atoms relaxed, r²SCAN gives a bulk modulus of 256 GPa and a shear modulus of 246 GPa."], "on_the_method": {"caveats": ["With 1,210 k-points on the coarse mesh in place of 900, the bulk and shear moduli are 254 and 255 GPa, and single strains' stiffnesses move by up to 2%."]}}, "run_times": {"this_calculation": ["r²SCAN relaxation in a fixed cell for the elastic constants, 5 runs (3 atoms, 11,109 k-points): from 2 s (1 step) to 40 s (3 steps) on 16 vCPUs, summing to 63 s.", "PBE0 relaxation in a fixed cell for the elastic constants, 4 runs (3 atoms, 900 k-points): from 19 s (1 step) to 2.7 min (3 steps) on 16 vCPUs, summing to 5.6 min.", "r²SCAN single point for the elastic constants, 8 runs (3 atoms): from 4 s (900 k-points) to 50 s (1,210 k-points) on 4 vCPUs (Intel Xeon), summing to 4.1 min.", "r²SCAN single point for the elastic constants, 2 runs (3 atoms, 11,109 k-points): 49 s each on 4 vCPUs (Intel Xeon).", "r²SCAN single point for the elastic constants, 2 runs (3 atoms, 11,109 k-points): 9 to 11 s each on 16 vCPUs (Intel Xeon).", "PBE0 single point for the elastic constants, 4 runs (3 atoms, 1,210 k-points): 25 to 54 s each on 16 vCPUs, summing to 2.6 min.", "Together these used 2.9 vCPU-hours."]}}